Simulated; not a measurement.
{"formula": "Rb3IO5", "space_group": "Cmcm", "property": "effective masses", "method": {"name": "r²SCAN without spin–orbit coupling or phonons, as the bare bands' conductivity masses, averaged over each edge's carriers at 300 K", "program": "The DFT code and BoltzTraP2 26.3.1", "known_error": "We have no test on bands as narrow as its holes', whose masses depend strongly on the functional, and whose real carriers often hop as small polarons, while in our tests the electrons' masses of 12 semiconductors were 8% off HSE06's."}, "notes": ["A carrier's mass is the harmonic mean over directions.", "The distance to the next band is the least at one k-point, among the states within 0.1 eV of the edge.", "A density-of-states mass gives the effective density of states at 300 K, and can lie under the conductivity mass where a band isn't parabolic.", "The remaining notes are on the crystal's structure and ground state.", "The gap in r²SCAN is typically 20 to 30% too narrow, by our tests."], "structure": {"cell": {"a": 9.315, "b": 8.506, "c": 8.828}, "sites": [["Rb", "4c", 0, 0.197, 0.25], ["Rb", "8e", 0.2679, 0, 0], ["I", "4c", 0, 0.7369, 0.25], ["O", "4c", 0, 0.5216, 0.25], ["O", "8f", 0, 0.1639, 0.566], ["O", "8g", 0.1999, 0.741, 0.25]], "relaxed_in": "r²SCAN", "starting_structure": "a calculated one from the Materials Cloud three-dimensional crystals database, as copied in the data set Massive Atomic Diversity"}, "values": {"electron_mass_mₑ": 0.63, "electron_masses_by_direction_mₑ": {"along a": 0.59, "along c": 0.64, "along b": 0.65}, "electron_density_of_states_mass_mₑ": 0.61, "effective_density_of_conduction_states_at_300_K_per_cm3": 1.2e+19, "conduction_bottom_at": "Γ", "distance_to_the_next_conduction_band_eV": 0.67, "hole_mass_mₑ": 14, "hole_masses_by_direction_mₑ": {"along c": 7.6, "along a": 22, "along b": 29}, "hole_density_of_states_mass_mₑ": 11, "effective_density_of_valence_states_at_300_K_per_cm3": 8.8e+20, "valence_top_at": "Γ", "distance_to_the_next_valence_band_eV": 0.0}, "ground_state": {"method": "r²SCAN", "program": "dft", "energy_above_hull_meV_per_atom": 0, "magnetic_order": "none"}, "run_times": {"this_property": ["r²SCAN single point with band energies, 5 runs (18 atoms, 32 k-points): from 6 s (bands at 36 k-points) to 18 s (bands at 320 k-points) on 16 vCPUs (AMD EPYC), summing to 71 s.", "BoltzTraP2, band interpolation and Boltzmann transport (18 atoms, 5 bands, 270 irreducible k-points): 3 s on 4 vCPUs (Intel Xeon).", "Together these used 19 vCPU-minutes."]}}